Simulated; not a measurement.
{"formula": "ZrPt3Si2", "space_group": "C2/m", "property": "plasma frequency and Fermi velocity", "method": {"name": "r²SCAN", "program": "The DFT code and BoltzTraP2 26.3.1", "known_error": "In our tests on 28 metals, its plasma frequencies missed the measured ones by 13% in the median and were mostly too high, most of all in the magnets Fe and FeSn, at 1.7 and 2.6 times the measured."}, "notes": ["BoltzTraP2 interpolated the bands from 557 irreducible k-points. The sums over the Fermi surface are at 300 K, without spin–orbit coupling. The plasma frequency is Drude's, unscreened. All electrons are taken to have one mean free path λ, which isn't calculated. Correlations that make electrons heavier are left out."], "values": {"plasma_frequency_eV": 1.84, "rms_fermi_velocity_1e5_m_per_s": 2.8, "resistivity_times_mean_free_path_1e-16_ohm_m2": 43.3, "lowest_plasma_frequency_eV": 1.45, "highest_plasma_frequency_eV": 2.31, "resistivity_times_mean_free_path_along_best_axis_1e-16_ohm_m2": 27.9, "resistivity_times_mean_free_path_along_worst_axis_1e-16_ohm_m2": 71.8}, "structure": {"cell": {"a": 16.09, "b": 3.89, "c": 9.705, "beta": 107.87}, "sites": [["Zr", "2a", 0, 0, 0], ["Zr", "4i", 0.1466, 0, 0.6814], ["Pt", "2d", 0, 0.5, 0.5], ["Pt", "4i", 0.0359, 0, 0.326], ["Pt", "4i", 0.2252, 0, 0.3849], ["Pt", "4i", 0.322, 0, 0.0508], ["Pt", "4i", 0.3861, 0, 0.8159], ["Si", "4i", 0.1987, 0, 0.1305], ["Si", "4i", 0.3626, 0, 0.5527], ["Si", "4i", 0.4592, 0, 0.2165]], "relaxed_in": "r²SCAN", "starting_structure": "a calculated one from the Alexandria database"}, "ground_state": {"method": "r²SCAN", "program": "dft", "energy_above_hull_meV_per_atom": 70, "magnetic_order": "none"}, "notes_on_the_results": {"notes": ["The plasma frequency is 2.31 eV along b, 1.66 at 26° from [101] and 1.45 at 3° from [10−1], with a root mean square of 1.84. On their own k-mesh, these sums have 0.27 states per eV and atom at the Fermi level.", "The resistivity times λ is 27.9 × 10⁻¹⁶ Ω m² along b, 51.1 at 15° from the normal to the ab plane and 71.8 at 15° from a, with a harmonic mean of 43.3."]}, "run_times": {"this_property": ["r²SCAN single point with band energies, 5 runs (18 atoms, 180 k-points): from 17 s (bands at 86 k-points) to 81 s (bands at 320 k-points) on 16 vCPUs (Intel Xeon), summing to 4.3 min.", "BoltzTraP2, band interpolation and Boltzmann transport, 3 runs (18 atoms): from 2 s (7 bands, 86 irreducible k-points) to 2 s (8 bands, 557 irreducible k-points) on 4 vCPUs (AMD EPYC), summing to 6 s.", "Together these used 70 vCPU-minutes."]}}